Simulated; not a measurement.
{"formula": "Th2N2Se", "space_group": "P-3m1", "property": "electronic permittivity and Born charges", "method": {"name": "HSE06 perturbation theory, with the ions held, on the structure from r²SCAN", "program": "dft", "known_error": "In our tests of HSE06 on 19 crystals without moments, the electronic permittivity was typically 2% from the measured one, and at worst 35% too low."}, "notes": ["The indices and the reflectance, at normal incidence, hold well below the gap and above the vibrations, and the polarisability is by Clausius and Mossotti's relation. A single permittivity is a mean over directions, and the single index and the reflectance follow from the mean electronic permittivity. The principal indices are listed lowest first, and the birefringence is their spread.", "Tensors have x along a and y in the plane of a and b, and a Born tensor is that of the atom at its site's listed position, with a row for each direction of the field.", "The structure's stability wasn't tested in HSE06.", "The values leave out spin–orbit coupling.", "The remaining notes are on the crystal's structure and ground state.", "The gap in r²SCAN is typically 20 to 30% too narrow, by our tests."], "caution": "The crystal's structure or ground state is in some doubt; see the notes after the results.", "structure": {"cell": {"a": 4.04, "c": 7.194}, "sites": [["Th", "2d", "1/3", "2/3", 0.2966], ["N", "2d", "1/3", "2/3", 0.6259], ["Se", "1a", 0, 0, 0]], "relaxed_in": "r²SCAN", "starting_structure": "a calculated one from the Materials Project"}, "values": {"electronic_permittivity": 7.01, "refractive_index": 2.65, "principal_refractive_indices": [2.631, 2.631, 2.68], "birefringence": 0.049, "reflectance_below_the_gap": 0.204, "electronic_polarisability_Å3_per_formula_unit": 16.2, "electronic_permittivity_tensor": [[6.92, 0, 0], [0, 6.92, 0], [0, 0, 7.18]], "born_charges_e": [{"site": "Th", "mean": 5.24, "tensor": [[5.19, 0, 0], [0, 5.19, 0], [0, 0, 5.34]]}, {"site": "N", "mean": -3.95, "tensor": [[-4.07, 0, 0], [0, -4.07, 0], [0, 0, -3.71]]}, {"site": "Se", "mean": -2.58, "tensor": [[-2.24, 0, 0], [0, -2.24, 0], [0, 0, -3.26]]}]}, "ground_state": {"method": "r²SCAN", "program": "dft", "energy_above_hull_meV_per_atom": 0, "magnetic_order": "none"}, "notes_on_the_results": {"notes": ["The remaining notes are on the crystal's structure and ground state.", "Learned potentials relaxed some other structures of this formula and put them higher, and DFT didn't calculate them, so one may still be lower."]}, "run_times": {"this_property": ["HSE06 single point (5 atoms, 75 k-points): 6 s on 16 vCPUs (AMD EPYC).", "HSE06 DFPT permittivity and Born charges with their ground state (5 atoms, 75 k-points, further k-points of its own for the field's response): 2.0 min on 16 vCPUs (Intel Xeon).", "Together these used 33 vCPU-minutes."]}}